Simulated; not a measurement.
{"formula": "BiInSbO6", "space_group": "P4_2nm", "property": "Mössbauer parameters", "of": {"nucleus": "121Sb"}, "method": {"name": "r²SCAN", "program": "dft", "known_error": "In our tests its isomer shifts missed 16 measured ones by 0.5 mm/s on average, and its quadrupole couplings missed 83 measured ones of various elements, three of them Sb's, by 10% in the median."}, "notes": ["The parameters are for atoms at rest. Velocities are for the γ ray of 37.13 keV. The coupling is eQVzz, for the ground level's tabulated quadrupole moment Q of −543 mb (Stone, IAEA, INDC(NDS)-0833, 2021).", "The isomer shift is against InSb, from the density at the nucleus by a straight line that is fitted to the measured shifts of 16 sites. In our tests that line put InSb itself at +0.47 mm/s, and not at zero. How well it ranks similar crystals hasn't been tested.", "Spin–orbit coupling is left out, which can move the gradients at and beside Bi, In and Sb. In our tests it moved some heavy elements' by next to nothing, and Bi's in Bi₂Se₃ by over half.", "The remaining notes are on the crystal's structure and ground state.", "By the formula's charges, its Bi or Sb has a partly filled s shell, so in the real crystal those ions may split into two valences and open a gap. In our tests BaBiO₃, SrBiO₃ and BiO₂ were metals with one Bi site, but had gaps in lower forms with two."], "structure": {"cell": {"a": 4.893, "c": 9.96}, "sites": [["Bi", "2a", 0, 0, 0], ["In", "2a", 0, 0, 0.3307], ["Sb", "2a", 0, 0, 0.6662], ["O", "4c", 0.1825, 0.1825, 0.5094], ["O", "4c", 0.1901, 0.1901, 0.8175], ["O", "4c", 0.2111, 0.2111, 0.1685]], "relaxed_in": "r²SCAN", "starting_structure": "a calculated one from the Alexandria database"}, "values": {"sites": {"Sb": {"isomer_shift_mm_per_s": 7.54, "quadrupole_coupling_mm_per_s": -2.27, "Vzz_1e21_V_per_m2": 5.18, "asymmetry": 0.68, "Vzz_axis": "at right angles to c"}}}, "ground_state": {"method": "r²SCAN", "program": "dft", "energy_above_hull_meV_per_atom": 70, "magnetic_order": "none"}, "notes_on_the_results": {"notes": ["By Löwdin's projections, Sb's valence shell holds 1.01 s and 1.74 p electrons, of which the p orbital along the axis of Vzz holds 0.57 electrons, and the two across it 0.59 each on average. These counts move charge from anions to cations, so they compare only between sites with like neighbours, and to about 0.03 electron. In our tests an imbalance of under 0.2 electron followed the gradient poorly. In a few test crystals an s electron was worth about −19 mm/s of shift, and a p electron +1."]}, "run_times": {"this_property": ["r²SCAN single point with electric field gradients (18 atoms, 810 k-points): 15 s on 16 vCPUs (AMD EPYC).", "r²SCAN single point with electric field gradients (18 atoms, 384 k-points): 40 s on 4 vCPUs (Intel Xeon).", "r²SCAN single point (18 atoms, 384 k-points): 51 s on 4 vCPUs (AMD EPYC).", "Together these used 10 vCPU-minutes."]}}